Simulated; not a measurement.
{"formula": "Sc3TaCo4", "space_group": "Pmmm", "property": "magnetocrystalline anisotropy and orbital moments", "method": {"name": "r²SCAN with spin–orbit coupling, in the projected form, by second variation, summed by tetrahedra", "program": "dft", "known_error": "On 20 ferromagnetic metals in our tests, given their measured structures and orders, it had the measured easy direction for 16 and the anisotropy constant within a factor of two for 10, but another order can reverse its sign. r²SCAN has no unique form for spins that can tilt. On 60 random magnets with small cells, in the DFT code but with smearing, older PAW data and coarser k-meshes, the spin–orbit part in its multicollinear form, which we trust less, differed from the projected form's by a median of 21%, and had the other sign for 6. In the projected form, second variation came within 10% of self-consistent runs for 56 of the 58 of those that had both."}, "notes": ["The anisotropy field is 2K/M, the magnetic hardness is √(K/μ₀M²), and the bound on the energy product is for a coercivity as large as that field.", "With so heavy an element, second variation can be a third off a self-consistent result.", "The anisotropy is for 0 K, and includes the dipolar energy. We haven't tested the orbital moments against measurements.", "An element's sites are numbered as they come in the structure.", "The remaining notes are on the crystal's structure and ground state.", "r²SCAN puts the magnetic metals Cr, Fe and Co too low in energy beside many of their compounds, so one that has been made can seem unstable, most of all where that element is among its competing phases.", "r²SCAN can give a metal moments that are too large, or that the real one lacks, and can choose the wrong order."], "structure": {"cell": {"a": 3.104, "b": 4.417, "c": 8.872}, "sites": [["Sc", "1a", 0, 0, 0], ["Sc", "2r", 0, 0.5, 0.2482], ["Ta", "1c", 0, 0, 0.5], ["Co", "1f", 0.5, 0.5, 0], ["Co", "1h", 0.5, 0.5, 0.5], ["Co", "2s", 0.5, 0, 0.2685]], "relaxed_in": "r²SCAN", "starting_structure": "a guess, made by putting other elements into another crystal's structure, and relaxing or resizing it with learned potentials"}, "values": {"anisotropy_constant_MJ_per_m3": 0.7, "anisotropy_energy_meV_per_magnetic_atom": 0.13, "easy_axis": "c", "hard_axis": "b", "direction_is_clear_of_the_k_point_error": true, "anisotropy_field_T": 8.0, "magnetic_hardness_parameter": 4.25, "bound_on_the_energy_product_kJ_per_m3": 10, "spin_magnetisation_T": 0.22, "orbital_moments_μB": {"spins along c": {"Sc1": -0.012, "Sc2": -0.01, "Ta": 0.003, "Co1": 0.04, "Co2": 0.073, "Co3": 0.039}, "spins along a": {"Sc1": -0.007, "Sc2": -0.013, "Ta": 0.016, "Co1": 0.042, "Co2": 0.052, "Co3": 0.049}}}, "ground_state": {"method": "r²SCAN", "program": "dft", "energy_above_hull_meV_per_atom": 5, "magnetic_order": "ferromagnetic"}, "notes_on_the_results": {"notes": ["Spin–orbit coupling is added to the collinear state by second variation. In r²SCAN the spin moments within atomic spheres are Sc1 −0.31, Sc2 −0.29, Ta −0.26, Co1 1.25, Co2 1.31, Co3 1.22 μB. The magnetic atoms are taken to be those of Co1, Co2 and Co3.", "The easiest direction is c. Spins along a cost 0.132 meV per magnetic atom more, and along b, the hardest, 0.243. The barrier between the first two is K = 0.70 MJ/m³, to within about 0.05 from the k-points and how they are summed.", "In meV per magnetic atom, the energy along a less that along c is made of +0.123 from spin–orbit coupling in second variation with smearing, +0.009 from removing the smearing and −0.001 from the dipolar fields between the atoms (without a sample's shape). Half the change in each element's spin–orbit energy is Sc +0.003, Ta +0.107, Co −0.003. That splits what two elements cause together equally between them, and would add up to the first part if second order were exact.", "Orbital moments are means over a site's atoms, projected on orthogonalised (Löwdin) atomic orbitals, in second variation, and positive where parallel to the atom's spin.", "The dipolar part is summed over the spin density of the run without spin–orbit coupling. It leaves out each atom's field on itself, taking an atom to be all the points that lie nearest to it.", "In its projected form, r²SCAN sees the spin density only along the direction that is being tested, so a tilt of the spins away from that direction has no exchange field.", "The finest k-mesh has 13,230 points. The directions' energies are summed on it by tetrahedra, which have no smearing but converge more slowly with the k-mesh. The density, the spin and orbital moments and the elements' shares have a Gaussian smearing of 0.1 eV. The PAW data and the cutoff, of 561 eV, are the defaults of the DFT code."]}, "run_times": {"this_property": ["r²SCAN single point (8 atoms, 490 k-points, spin-polarised): 74 s on 4 vCPUs (Intel Xeon).", "NumPy and SciPy, dipolar sum over the spin density: 6 s on 4 vCPUs (Intel Xeon).", "r²SCAN single point with force-theorem magnetic anisotropy, continued from the converged state, 2 runs (8 atoms, 490 k-points, spin-polarised): 13 min (3,920-point k-mesh for the non-self-consistent bands) and 28 min (13,230-point k-mesh for the non-self-consistent bands) on 4 vCPUs (Intel Xeon).", "Together these used 2.8 vCPU-hours."]}}